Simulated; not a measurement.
{"formula": "Ge(TeO3)2", "space_group": "P2_1/c", "property": "point defect", "of": {"defect": "interstitial O"}, "method": {"name": "HSE06 supercell at one k-point, with the atoms held where r²SCAN left them after a search in PBEsol, and corrected for its size", "program": "VASP 6.6.1, with our DFT code for the band gap and the permittivities, and pydefect 0.10.1 for the correction", "known_error": "This sort of defect wasn't checked systematically, but donors' levels deeper than 0.1 eV were 0.3 eV from measured ones on average, and anion vacancies' 0.5 eV."}, "notes": ["Charges from +2 to −2 were calculated, in a supercell of 72 atoms whose images lie 10.5 Å apart. There, at one mean-value k-point, away from Γ, VASP relaxed 16 defect structures with PBEsol, and then, with r²SCAN, the best at each charge that the defect held. A relaxation stops, often at its first step in the second functional, once it is predicted to gain under 4 meV more in the first or 8 meV in the second, and that gain is counted. One that runs out of steps may have up to 50 meV left. The size correction (after Kumagai and Oba) uses a static permittivity of 7.6 to 9.2 by axis.", "Each charge's spin was chosen at a k-point that splits degenerate levels, and in PBEsol unless another came close there, so a higher one may be the true one. Only its likeliest places were calculated, so a lower one may have been missed. Only the nearest neighbours are listed, so longer bonds may be left out.", "The remaining notes are on the crystal's structure and ground state.", "The gap in r²SCAN is typically 20 to 30% too narrow, by our tests."], "caution": "Some of these results are doubtful; see the notes after them.", "structure": {"cell": {"a": 5.249, "b": 7.129, "c": 8.955, "beta": 124.51}, "sites": [["Ge", "2a", 0, 0, 0], ["Te", "4e", 0.3, 0.1565, 0.7804], ["O", "4e", 0.1867, 0.0877, 0.2383], ["O", "4e", 0.2742, 0.7076, 0.588], ["O", "4e", 0.2882, 0.1477, 0.9887]], "relaxed_in": "r²SCAN", "starting_structure": "a measured one from the Crystallography Open Database"}, "values": {"host_band_gap_eV": 5.38, "stable_charges": [1, 0, -2], "further_charges_may_be_stable": true, "transition_levels": [{"charges": "+1/0", "above_valence_band_eV": 1.2, "below_conduction_band_eV": 4.18}, {"charges": "0/-2", "above_valence_band_eV": 3.28, "below_conduction_band_eV": 2.1}]}, "ground_state": {"method": "r²SCAN", "program": "our DFT code", "energy_above_hull_meV_per_atom": 0, "magnetic_order": "none"}, "notes_on_the_results": {"notes": ["VASP then ran HSE06 on six of the defect's structures and on the perfect cell, with the atoms held. Those are the states that were stable in r²SCAN or might become so, and the hybrid hasn't tested any other charge. The valence-band top is the perfect cell's highest level, moved by r²SCAN's step from its k-point to the true top, and the gap of 5.4 eV is HSE06's by our DFT code. These values leave out spin–orbit coupling, which narrows the ground state's gap by 0.09 eV.", "The study in r²SCAN has these doubts. At a charge of +2, but for the move of the valence-band top to HSE06's, holes are bound hardly more deeply than in the perfect crystal, if at all, and may lie on the host. So that charge isn't counted. Whether a charge more positive than +1 is stable isn't known, since that turns on an energy that this method can't give. The hybrid ran only on its structures, so a level beside a charge of +2 isn't settled here either.", "As the Fermi level rises through the gap, the defect's charge goes from +1 to 0, then −2. (+1/0) lies 1.20 eV above the valence-band top and 4.18 eV below the conduction-band bottom. (0/−2) lies 3.28 eV above the valence-band top and 2.10 eV below the conduction-band bottom. It takes more than one electron at once (negative U), and there the charge −1 lies 0.28 eV higher.", "Counting from the valence-band top, the study from r²SCAN's energies, in the same gap, has (+2/+1) at 0.26 eV; (+1/0) at 1.03 eV; (0/−2) at 3.25 eV. Not all of that study's levels are settled.", "At a charge of −2, it has 1 Te at 1.80 Å, and one O atom has moved 0.8 Å away from it. At a charge of 0, it has 1 Te at 1.77 Å. At a charge of +1, with one unpaired electron and 91% of the atoms' spin on two O, it has 1 O at 1.32 Å.", "At a charge of +2, HSE06 leaves a force of 1.5 eV/Å, net of any in the perfect cell, on an atom of a localised state that misses being stable by 0.11 eV, so that state might gain up to some tenths of an eV by relaxing.", "HSE06 often makes so wide a gap too narrow, by a few tenths of an eV or, in the widest, by over 2 eV, so levels may lie further from one edge or both than is given, and one just inside the true gap may be missed."]}, "run_times": {"this_property": ["Our DFT code, r²SCAN single point (18 atoms, 36 k-points): 9 s on 4 vCPUs (AMD EPYC).", "Our DFT code, HSE06 single point with band energies (18 atoms, 24 k-points, bands at 4 k-points): 73 s on 16 vCPUs (AMD EPYC).", "Our DFT code, r²SCAN single point with band energies (18 atoms, 64 k-points, bands at 4 k-points): 19 s on 4 vCPUs (AMD EPYC).", "Our DFT code, r²SCAN DFPT Γ-point phonons, permittivity and Born charges with their ground state (18 atoms, 36 k-points, further k-points of its own for the field's response): 38 s on 16 vCPUs (AMD EPYC).", "pydefect, finite-size charge corrections, 25 runs: 1 to 5 s each on 4 vCPUs, summing to 60 s.", "Its runs, timed or not, include those on the perfect crystal, and the semilocal search for the defect's structures."]}}